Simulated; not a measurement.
{"formula": "Sr2AlNbO6", "space_group": "Fm-3m", "property": "barrier to an ion's migration", "of": {"ion": "Sr", "charge": 2, "mechanism": "vacancy", "path": "the easiest"}, "method": {"name": "r²SCAN in a supercell, on paths from nudged elastic bands in the learned potential PET-MAD", "program": "The DFT code, with UPET 0.3.1 and ASE 3.30 for the paths", "known_error": "For doubly charged ions in crystals without moments we have compared only four barriers with measurements, which plain r²SCAN missed by 0.1 to 0.3 eV, three of them too low; the highest of those barriers is about 2.7 eV."}, "notes": ["The barrier is the least energy, above the lowest form of one isolated vacancy, at which the hops that were found join into an endless path. The energy to make the vacancy, its binding to other defects, and zero-point motion are left out.", "The supercell has 80 atoms and repeats every 11.0 Å, with the crystal's lattice held. The vacancy is made by removing Sr²⁺, against a uniform background charge, so no polaron goes with it.", "The potential's own figures, the neighbours at the saddle and the size corrections come from structures that the learned potential PET-MAD relaxed and DFT didn't. The potential was trained on r²SCAN, and has no notion of charge.", "Each energy has its own size correction, for the strain between the defect and its periodic copies, which the potential finds in a cell of 320 atoms. By a sum over point charges, the charge's interaction with its copies makes the barrier too high by about 0.9 eV divided by the static permittivity, which wasn't calculated.", "Fixed settings of the search for hops, unless a run says otherwise: BFGS relaxes the defect's forms to 0.015 eV/Å or for 150 steps, whichever comes first. Each hop is first relaxed halfway along, in up to 5 of the roomiest ways past the atoms in between. Only hops that may bear on a barrier, and a few more, get a band, by one of those ways. Another way gets one only if its middle lies below that band's top, so a lower way can be missed. A band starts with 5 to 9 images between its ends, and has springs of 1 eV/Å² and the improved tangent. FIRE moves it to 0.3 eV/Å or for 25 steps, and then, with its top image climbing and looser limits for the others, to 0.04 eV/Å or for 80 steps. A band that passes a resting place is split there. A top image that hasn't settled is then moved on its own, by BFGS. A hop is given up if its ends relax to other places, if over 0.12 eV/Å is left on its top image, or if an atom jumps over 2.2 Å between images. In a larger cell BFGS relaxes each form and saddle to 0.01 eV/Å or for 110 steps, with a saddle kept from moving along its unstable mode, or along its band if none is found. It counts as lost there if its fastest atom's distance to one of its 4 nearest neighbours changes by over 0.3 Å. Any band still running 120 minutes into the search is stopped, and so is any relaxation at 180 minutes.", "Fixed settings of the denser bands in PET-MAD: up to 12 hops that still have no saddle, and may decide the easiest path or the barrier that was asked for, get such bands from two starts, and keep the lower. Those have 7 to 35 images between their ends, whatever number the run has set, and springs of 5 eV/Å². FIRE moves them whole for up to 250 steps, and only then do their top images climb, by BFGS. They are given up 220 minutes into the search, and in this potential the search's other two limits on time are 180 minutes longer than usual.", "Fixed settings of DFT's correction of a hop: it takes up to 10 quasi-Newton steps, which start from the potential's force constants and move no atom over 0.2 Å. They end once the next is predicted to change the energy by under 0.02 eV, or 0.06 after the last that is allowed, and that change is added. A saddle whose first forces reach 0.15 eV/Å (rms) is also tested by a step off it, if any step is left.", "The remaining notes are on the crystal's structure and ground state.", "In a wide-gap oxide of Ti, V, Nb, Ta, Mo or W, the gap in r²SCAN is typically 0 to 15% below the measured edge of absorption, by our tests."], "caution": "Some of these results are doubtful; see the notes after them.", "structure": {"cell": {"a": 7.788}, "sites": [["Sr", "8c", 0.25, 0.25, 0.25], ["Al", "4a", 0, 0, 0], ["Nb", "4b", 0.5, 0.5, 0.5], ["O", "24e", 0.2455, 0, 0]], "relaxed_in": "r²SCAN", "starting_structure": "a calculated one from the Materials Cloud three-dimensional crystals database, as copied in the data set Massive Atomic Diversity"}, "values": {"barrier_eV": 4.34, "path_crosses_the_crystal": "in all three directions", "hops_calculated_in_DFT": [{"between": "two Sr sites", "length_Å": 3.89, "direction": "along ⟨100⟩", "saddle_above_the_lowest_form_eV": 4.34}], "neighbours_of_the_moving_ion": {"at_the_limiting_saddle": "4 O at 2.26 Å and 2 Al at 2.89 Å", "nearest_other_atom_there": "Nb at 2.95 Å", "nearest_O_there_had_they_not_moved": "1.95 Å", "nearest_O_when_it_is_on_its_lattice_site": "12 at 2.75 Å"}, "size_correction_in_the_barrier_eV": -0.24, "by_the_learned_potential_alone": {"barrier_eV": 4.43, "energies_along_the_limiting_hop_without_size_correction_eV": [0.0, 0.48, 1.75, 3.49, 4.67, 3.82, 2.01, 0.57, 0.0], "limiting_hop_bows_by_Å": 0.0}}, "ground_state": {"method": "r²SCAN", "program": "dft", "energy_above_hull_meV_per_atom": 0, "magnetic_order": "none"}, "notes_on_the_results": {"notes": ["For the vacancy and the saddle, DFT's energy is that of a structure which the potential relaxed and DFT didn't, since DFT's forces on it were already small.", "On the potential's vacancy and saddle, r²SCAN found forces of 0.07 eV/Å (rms), for which the change from relaxing, under 0.02 eV, was only estimated.", "The potential's own barrier is rough, as any over 3 eV is, since a potential learns few cells that are so squeezed.", "In the supercell the potential has 4.67 eV for the saddle that limits its own easiest path, and on the same structures, with no atom moved, a second potential, PET-OMat, has 4.43 eV.", "The search follows a limited number of forms and hops, and can miss a lower path. Of 2 candidate hops, 1 was followed to a saddle. The search dropped 1 of the 2 beforehand, for lying over about 5 eV halfway or for sliding to another resting place."]}, "run_times": {"this_property": ["The learned potential PET-MAD, relaxations and nudged elastic bands for a vacancy's hops, then single points of the smaller cell in PET-OMat (79 atoms, at least 1 path, minima and saddles relaxed again with 319 atoms): 2.8 min on 16 vCPUs (AMD EPYC).", "The learned potential PET-MAD, finite-difference Hessian to precondition DFT's steps, 2 runs (79 atoms): 74 to 77 s each on 4 vCPUs (Intel Xeon).", "r²SCAN single point, 2 runs (79 atoms, 1 k-point, charged cell): 26 to 27 s each on 4 vCPUs (AMD EPYC).", "Together these used 58 vCPU-minutes."]}}